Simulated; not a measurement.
{"formula": "BaCu3Si2", "space_group": "C2/m", "property": "orbital make-up of the electronic states", "method": {"name": "r²SCAN, with Löwdin's projections of the states", "program": "our DFT code", "known_error": "In our tests on 61 crystals, our DFT code and VASP agreed within 0.05 eV on a centre and 1 point on a share nine times in ten, but another choice of orbitals often changes a share by 10 to 60% of itself, and typically moves a centre by 0.1 eV, or by 0.3 for an early metal's d and 0.7 for a metal's p."}, "notes": ["Our DFT code projects the states on free atoms' orbitals, made orthogonal by Löwdin's method, and our own script averages over energy, so counts and shares are approximate.", "A shell's centre is the mean energy of the middle 80% of its filled states, over all its element's atoms, and its marks are the means around their 10% and 90% points. Its count includes its share of the bonds, so a formally empty shell has one too.", "Energies are from the Fermi level, and states are counted down to −12 eV, or −17 for Ba 5p and Si 3p. A shell may have gaps between its marks, so its centre is a mean and needn't be a level. Weight in a distant band can pull a mark far out, and the centre too.", "Densities of states are of both spins, and are converged to about 5%, except beside narrow peaks and in dips. Those at the Fermi level are averaged over about 0.1 eV, so beside a steep edge they take in its tail.", "The rest of the states lies in shells that aren't named, such as most elements' outer s, or in no orbital, as between the atoms. Most metals' empty p shells aren't projected on, so their neighbours' counts and shares take in part of that weight.", "The empty d shell of Ba is projected on for the shares, and not for the counts.", "The d shell of Ba is wide enough to take in part of the neighbours' states, so its weight at the Fermi level can be too high.", "These states are calculated without spin–orbit coupling, which would split Ba 5p."], "values": {"filled_shells": {"Ba 5p": {"electrons_per_atom": 6.0, "centre_eV": -13.32, "lower_mark_eV": -13.7, "upper_mark_eV": -12.0}, "Cu 3d": {"electrons_per_atom": 9.7, "centre_eV": -3.37, "lower_mark_eV": -4.6, "upper_mark_eV": -2.3}, "Si 3p": {"electrons_per_atom": 3.5, "centre_eV": -2.89, "lower_mark_eV": -6.4, "upper_mark_eV": -0.5}}, "states_at_the_fermi_level_per_eV_per_atom": 0.41, "mean_states_per_eV_per_atom_in_ranges_from_the_fermi_level": {"−1.5 to 0 eV": 0.49, "−0.3 to 0 eV": 0.44, "0 to 0.3 eV": 0.39, "0 to 1.5 eV": 0.28}, "shares_at_the_fermi_level_percent": {"Si 3p": 46, "Ba 5d": 22, "Cu 3d": 17, "the rest": 16}, "states_at_the_fermi_level_per_eV_per_atom_of_its_element": {"Ba 5d": 0.54, "Cu 3d": 0.14, "Si 3p": 0.57}}, "structure": {"cell": {"a": 15.539, "b": 4.059, "c": 7.306, "beta": 111.98}, "sites": [["Ba", "4i", 0.1587, 0, 0.0729], ["Cu", "4i", 0.0235, 0, 0.3548], ["Cu", "4i", 0.3125, 0, 0.5519], ["Cu", "4i", 0.4162, 0, 0.3657], ["Si", "4i", 0.1723, 0, 0.6186], ["Si", "4i", 0.4773, 0, 0.8076]], "relaxed_in": "r²SCAN", "starting_structure": "a calculated one from the Alexandria database"}, "ground_state": {"method": "r²SCAN", "program": "our DFT code", "energy_above_hull_meV_per_atom": 66, "magnetic_order": "none"}, "notes_on_the_results": {"notes": ["Within 1.5 eV of the Fermi level the density of states, per eV and atom and averaged over about 0.1 eV, is highest (0.57) at the lower end of that range. Within 1.5 eV of the Fermi level it is lowest (0.21) at +0.80 eV."]}, "run_times": {"this_property": ["Our DFT code, r²SCAN single point with density of states, 2 runs (12 atoms, 486 k-points, 2,890-point k-mesh for the density of states): 85 to 86 s each on 16 vCPUs (AMD EPYC).", "Of these, the runs added for the analysis of the shells (methods run: r²SCAN) used 23 vCPU-minutes.", "Of these, the runs added for the analysis of the Fermi level (methods run: r²SCAN) used 23 vCPU-minutes.", "A calculation may also rest on runs that weren't added for it."]}}